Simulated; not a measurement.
{"formula": "MgO", "crystal": "MgO", "space_group": "Fm-3m", "property": "how much a point defect lowers the lattice thermal conductivity", "of": {"defect": "Cu between the atoms", "charge": 2, "unpaired_electrons": 1, "masses_amu": {"Cu": 63.5}, "1e20_per_cm3_as_percent_of_the_atoms": 0.092}, "series": ["Defects between the atoms in MgO, at a charge of +2, as scatterers of heat", "Cu between the atoms in MgO, at each charge, as a scatterer of heat", "Cu between the atoms in different crystals, at a charge of +2, as a scatterer of heat"], "method": {"programs": "VASP 6.6.1 for the forces, phono3py 4.13 for three-phonon scattering and the Boltzmann equation, FourPhonon 1.3 for four-phonon scattering, and our own scripts for the sum over the three lowest branches, isotope scattering (by Tamura's formula), relaxations, force constants and T-matrix", "steps": ["The defect's spin and starting structure were taken from a separate search of ours in VASP, among several structures. By that search's energies in r²SCAN, set against HSE06's band edges, this is its stable charge for Fermi levels from 0 to 1.18 eV above the valence-band top, in a gap of 6.54 eV.", "It was relaxed in r²SCAN in supercells of 64 and 216 sites, and from r²SCAN's structure in HSE06 and in PBEsol in 64, each at that method's own lattice constants, in a uniform background charge, with its spin held. Since one k-point can distort a defect in the small supercell, r²SCAN relaxed it there with 4 symmetric ones, and the force that one alone then leaves was taken out of the other two methods' relaxations. Its distances and stretching constants are given for the large supercell in r²SCAN, and for the small one in the other two. ", "In each of those, force constants were calculated for the guest and its first neighbours, and for any far-moved or spin-bearing atoms and their neighbours, by moves of ±0.02 Å, with symmetry used for equivalent atoms. In r²SCAN's small supercell that was done for the nearest 17 atoms, out to about the second neighbours, and every method takes the outer ones' part from there. HSE06 and PBEsol take the change from the small supercell to the large one from r²SCAN. Further out, to about 8 Å, the change in the force constants comes from the defect's strain and the pure crystal's third-order constants.", "Each phonon's rate of scattering is the T-matrix's, which holds to all orders for one defect in an endless crystal (after Mingo and others, 2010). It's averaged over the defect's orientations, multiplied by the concentration, and added to the phonon's other rates. A rate that is given for a frequency is a weighted mean over the phonons within about 12% of it, each scaled to it as the fourth power (or within about 20% and as the square, for the pure crystal's). So near a sharp resonance it can be far from the rate at that very frequency. Mass and bonds interfere, so their separate parts don't add up to the whole. A resonance here is a frequency at which one scattering channel's phase shift rises through an odd multiple of π/2, where that channel scatters as strongly as it can. It may be sharp or very broad, and is counted only if the shift goes on by at least 0.1π before it falls back. The shifts are found with the crystal's spectrum smoothed over about 0.2% of its highest frequency, so a resonance that needs a sharper feature of that spectrum, such as a flat band's edge, isn't counted. In 200 tests on coarser grids of frequencies and wavevectors, 96% gave the same result within 3%. In the others the lowest resonance moved by up to 60%, or was found on only one grid.", "The pure crystal was relaxed in each method, at 0 K and with no thermal expansion. HSE06's was relaxed in r²SCAN with the hybrid's change in the forces and stress added, as found in a supercell of 64 atoms.", "Its harmonic force constants come from moving each atom by ±0.02 Å, in r²SCAN in a supercell of 216 atoms. HSE06's and PBEsol's are those, plus the method's own difference from r²SCAN in 64 atoms. Each supercell has one k-point, away from Γ, and a cutoff of 420 eV. The dipoles' long-range part has VASP's Born charges in PBEsol, and the electronic permittivity in r²SCAN from our DFT code. It's multiplied by 1.01 in HSE06 and 0.92 in PBEsol, as fitted to their distant force constants.", "Its third- and fourth-order constants were fitted to the forces in small, randomly shaken supercells, in r²SCAN and in PBEsol. HSE06 has no fit of its own. It takes r²SCAN's, with the third order multiplied by 0.98, the ratio of the two methods' cubic forces in one shaken supercell.", "The conductivity is the lattice's alone, with three-phonon, four-phonon and natural isotope scattering, and is a mean over directions unless one is named. Relaxation times were summed over a mesh of 29,791 wavevectors, except in the three lowest branches, which our own script summed over 6,000 distinct ones that crowd towards Γ. There the three- and four-phonon rates are interpolated, with the three-phonon ones near Γ calculated on meshes two and four times as fine. For longer waves than were calculated, both are taken to fall as the square of the frequency. What the full solution of the Boltzmann equation adds to the relaxation times' result was taken from a mesh of 9,261 wavevectors, and the tunnelling between branches was added."], "known_error": "This method missed our pass mark against measurements at 300 K. For 11 impurities that give few free carriers, r²SCAN's added thermal resistivity is typically off by a factor of 1.6, either way, where the mark was 1.5. The worst three are off by 2.5 to 3, and the conductivity itself typically by 22%. Of 21 pairs of their samples that differ clearly, 15 are in the right order. A twelfth impurity gave no result. No oxide or interstitial is in that check. It's much worse for dopants that give free carriers. For five in Si, 3C-SiC and GaN, the measured added resistivity is typically four times r²SCAN's, and can be far more, probably because the carriers' own scattering is left out. So these values aren't those of a crystal with that many free carriers. The change in the force constants is cut off beyond the nearest atoms, in every method alike. Against r²SCAN's own forces for a frozen sound wave, on ten dopants, that put the bonds' part of the scattering off by about 10% in the middle of the acoustic band, and by a typical factor of 1.5 (2.7 at worst) at the lowest frequencies tested, either way. Against published calculations of 12 defects, r²SCAN's added resistivity is within 40% for nine. For three shallow dopants it's about two to four times smaller than theirs, which we haven't explained."}, "results": {"r²SCAN": {"mean_conductivity_at_300_K_without_free_carriers_W_per_m_K": {"pure": 50.4, "1e17 per cm³": 50.3, "1e18 per cm³": 49.6, "1e19 per cm³": 44.9, "1e20 per cm³": 27.0, "1e21 per cm³": 7.67}, "defects_per_cm3_that_lower_it_by": {"a tenth": 9.1e+18, "half": 1.2e+20}, "with_1e20_defects_per_cm3": {"fall_at_300_K_percent": 46, "added_thermal_resistivity_at_300_K_m_K_per_kW": 17, "conductivity_at_300_K_with_part_of_the_scattering_W_per_m_K": {"the change of the bonds alone, as if the guest had no mass": 27.2}, "other_conductivities_W_per_m_K": {"at 200 K": {"pure": 81.8, "with_defects": 32.5}, "at 400 K": {"pure": 36.0, "with_defects": 22.5}, "at 600 K": {"pure": 22.3, "with_defects": 16.3}, "with boundaries that limit free paths to 20 nm, at 300 K": {"pure": 19.7, "with_defects": 14.0}, "with boundaries that limit free paths to 100 nm, at 300 K": {"pure": 32.9, "with_defects": 20.0}, "with boundaries that limit free paths to 1000 nm, at 300 K": {"pure": 44.2, "with_defects": 23.9}}, "below_which_half_of_the_heat_is_carried_by_relaxation_times_at_300_K": {"frequency_THz": {"pure": 6.9}, "free_path_nm": {"pure": 33}}, "mean_scattering_rates_of_phonons_at_300_K_per_ns": {"2 THz": {"by_the_defects": 330, "in_the_pure_crystal": 55}, "3 THz": {"by_their_bonds_alone": 620, "in_the_pure_crystal": 140}, "4 THz": {"by_the_defects": 340}, "6 THz": {"by_the_defects": 240, "by_their_bonds_alone": 260, "in_the_pure_crystal": 330}, "8 THz": {"by_the_defects": 220, "by_their_bonds_alone": 220, "in_the_pure_crystal": 370}, "12 THz": {"by_the_defects": 280, "in_the_pure_crystal": 540}}}, "lowest_resonance": {"frequency_THz": 1.7}, "the_guest's_neighbours": [{"to": "2 O", "distance_Å": 1.8, "stretching_constant_eV_per_Å2": 18.2}, {"to": "2 O", "distance_Å": 2.03, "stretching_constant_eV_per_Å2": 3.6}, {"to": "2 Mg", "distance_Å": 2.17, "stretching_constant_eV_per_Å2": 9.8}, {"to": "2 Mg", "distance_Å": 2.36, "stretching_constant_eV_per_Å2": 6.2}], "principal_stiffnesses_against_moving_that_atom_alone_eV_per_Å2": {"Cu": [12.1, 15.9, 35.7]}}, "HSE06": {"mean_conductivity_at_300_K_without_free_carriers_W_per_m_K": {"pure": 51.2, "1e17 per cm³": 51.1, "1e18 per cm³": 50.4, "1e19 per cm³": 45.4, "1e20 per cm³": 26.5, "1e21 per cm³": 7.22}, "defects_per_cm3_that_lower_it_by": {"a tenth": 8.4e+18, "half": 1.1e+20}, "with_1e20_defects_per_cm3": {"fall_at_300_K_percent": 48, "added_thermal_resistivity_at_300_K_m_K_per_kW": 18, "conductivity_at_300_K_with_part_of_the_scattering_W_per_m_K": {"the change of the bonds alone, as if the guest had no mass": 26.4}, "other_conductivities_W_per_m_K": {"at 200 K": {"pure": 83.3, "with_defects": 31.3}, "at 400 K": {"pure": 36.7, "with_defects": 22.2}, "at 600 K": {"pure": 22.6, "with_defects": 16.2}, "with boundaries that limit free paths to 20 nm, at 300 K": {"pure": 19.8, "with_defects": 14.0}, "with boundaries that limit free paths to 100 nm, at 300 K": {"pure": 33.2, "with_defects": 19.8}, "with boundaries that limit free paths to 1000 nm, at 300 K": {"pure": 44.8, "with_defects": 23.5}}, "below_which_half_of_the_heat_is_carried_by_relaxation_times_at_300_K": {"frequency_THz": {"pure": 6.8}, "free_path_nm": {"pure": 34}}, "mean_scattering_rates_of_phonons_at_300_K_per_ns": {"2 THz": {"in_the_pure_crystal": 53}, "3 THz": {"in_the_pure_crystal": 130}, "6 THz": {"in_the_pure_crystal": 330}, "8 THz": {"in_the_pure_crystal": 370}, "12 THz": {"in_the_pure_crystal": 540}}}, "lowest_resonance": {"frequency_THz": 1.5}, "the_guest's_neighbours": [{"to": "2 O", "distance_Å": 1.79, "stretching_constant_eV_per_Å2": 17.8}, {"to": "1 O"}, {"to": "1 O"}, {"to": "1 Mg", "distance_Å": 2.17, "stretching_constant_eV_per_Å2": 9.8}, {"to": "1 Mg", "distance_Å": 2.19, "stretching_constant_eV_per_Å2": 9.1}, {"to": "2 Mg"}], "principal_stiffnesses_against_moving_that_atom_alone_eV_per_Å2": {"Cu": [12.6, 15.3, 37.7]}}, "PBEsol": {"mean_conductivity_at_300_K_without_free_carriers_W_per_m_K": {"pure": 50.5, "1e17 per cm³": 50.5, "1e18 per cm³": 49.7, "1e19 per cm³": 44.9, "1e20 per cm³": 26.7, "1e21 per cm³": 7.42}, "defects_per_cm3_that_lower_it_by": {"a tenth": 8.7e+18, "half": 1.1e+20}, "with_1e20_defects_per_cm3": {"fall_at_300_K_percent": 47, "added_thermal_resistivity_at_300_K_m_K_per_kW": 18, "conductivity_at_300_K_with_part_of_the_scattering_W_per_m_K": {"the change of the bonds alone, as if the guest had no mass": 26.8}, "other_conductivities_W_per_m_K": {"at 200 K": {"pure": 81.1, "with_defects": 31.7}, "at 400 K": {"pure": 36.2, "with_defects": 22.3}, "at 600 K": {"pure": 22.3, "with_defects": 16.1}, "with boundaries that limit free paths to 20 nm, at 300 K": {"pure": 20.0, "with_defects": 14.1}, "with boundaries that limit free paths to 100 nm, at 300 K": {"pure": 33.5, "with_defects": 20.1}, "with boundaries that limit free paths to 1000 nm, at 300 K": {"pure": 44.8, "with_defects": 23.8}}, "below_which_half_of_the_heat_is_carried_by_relaxation_times_at_300_K": {"frequency_THz": {"pure": 6.9}, "free_path_nm": {"pure": 30}}, "mean_scattering_rates_of_phonons_at_300_K_per_ns": {"2 THz": {"in_the_pure_crystal": 55}, "3 THz": {"by_their_bonds_alone": 540, "in_the_pure_crystal": 150}, "6 THz": {"by_their_bonds_alone": 260}, "8 THz": {"in_the_pure_crystal": 350}, "12 THz": {"in_the_pure_crystal": 550}}}, "lowest_resonance": {"frequency_THz": 1.7}, "the_guest's_neighbours": [{"to": "2 O", "distance_Å": 1.81, "stretching_constant_eV_per_Å2": 15.1}, {"to": "2 O"}, {"to": "2 Mg", "distance_Å": 2.17, "stretching_constant_eV_per_Å2": 9.8}, {"to": "2 Mg", "stretching_constant_eV_per_Å2": 7.0}], "principal_stiffnesses_against_moving_that_atom_alone_eV_per_Å2": {"Cu": [11.0, 15.8, 31.8]}}}, "structure": {"host": {"cell_in_Å": {"r²SCAN": {"a": 4.193}, "HSE06": {"a": 4.197}, "PBEsol": {"a": 4.208}}, "sites_in_r²SCAN": [["Mg", "4a", 0.0, 0.0, 0.0], ["O", "4b", 0.5, 0.5, 0.5]], "starting_structure": "a measured one from the Crystallography Open Database"}, "the_guest's_place_in_r²SCAN_as_fractions_of_the_cell": [0.25, 0.75, 0.86], "nearby_atoms_in_r²SCAN_in_Å_from_the_guest_with_x_along_a_and_y_in_the_plane_of_a_and_b": [["Cu", 0.0, 0.0, 0.0], ["O", 1.21, 1.21, 0.56], ["O", -1.21, -1.21, 0.56], ["O", -1.05, 1.04, -1.39], ["O", 1.04, -1.04, -1.39], ["Mg", -1.43, 1.43, 0.77], ["Mg", 1.43, -1.43, 0.77], ["Mg", -1.2, -1.2, -1.65], ["Mg", 1.2, 1.2, -1.65], ["O", -1.06, 1.06, 2.65], ["O", 1.06, -1.06, 2.65], ["Mg", 1.07, 1.07, 2.7], ["Mg", -1.07, -1.07, 2.7]]}, "notes": {"on all the methods": ["These values are for this defect alone, spread at random, with no clusters or precipitates. The higher concentrations may be far more than the crystal can dissolve.", "A charged defect comes with free carriers or with other defects that balance its charge, and their own scattering is left out, as is any heat that carriers conduct. For a shallow dopant, the free carriers can scatter more than the dopant does.", "The charge's pull on the ions is included only within the supercell. In 16 tests in r²SCAN, carrying it on to 11 Å by Coulomb's law typically raised the added resistivity by about 10% (from −4 to +21%), so it's probably a little low here, unless other charges screen that pull. The rates at the lowest frequencies typically rose by half, and at most nearly threefold, while some others fell. In 56 more tests it moved the lowest resonance by over 10% in about a tenth, and at most by a factor of two.", "Scattering by the defect's spin, or by its hopping between equivalent distortions, is left out.", "In r²SCAN the defect has less symmetry in the small supercell than in the large one. So where HSE06 and PBEsol split neighbours or stiffnesses that are alike in r²SCAN, that's probably their small supercell's doing.", "Spin–orbit coupling is left out.", "In r²SCAN, the added resistivity at 1e20 per cm³ changes by 0.24% without the finest mesh of wavevectors, by relaxation times, and by 0.29% if the second neighbours' own force constants come from the strain alone.", "The pure crystal's own force constants and scattering rates were calculated once beforehand, in 138 core-hours, which the runs below leave out.", "VASP prints its BRMIX warning once in a charged cell's first, rough run, since that starts from neutral atoms' density. That one is harmless."], "on HSE06": ["Harmonic force constants describe that poorly, so these values are rough."], "on PBEsol": ["Harmonic force constants describe that poorly, so these values are rough.", "Its highest filled level lies only 0.27 eV below the lowest empty one of that spin. The force constants are sensitive to that gap, and phonons may also scatter by exciting the electrons, which is left out."]}, "run_times": ["r²SCAN relaxation in VASP, 5 runs (65 to 217 atoms): 564 to 4,824 s each on 32 vCPUs (AMD EPYC, Intel Xeon).", "r²SCAN relaxation in VASP (65 atoms): 278 s on 16 vCPUs (AMD EPYC).", "r²SCAN force constants in VASP, 2 runs (65 atoms): 1,332 to 1,578 s each on 16 vCPUs (AMD EPYC, Intel Xeon).", "the change in the force constants, and the supercell's stability, 4 runs: 1 to 2 s each on 4 vCPUs (AMD EPYC, Intel Xeon).", "r²SCAN force constants in VASP, 7 runs (217 atoms): 1,852 to 5,374 s each on 32 vCPUs (AMD EPYC, Intel Xeon).", "the T-matrix, and the Boltzmann equation in phono3py, 3 runs: 303 to 443 s each on 16 vCPUs (AMD EPYC, Intel Xeon).", "the scattering's phase shifts, for any resonances, 3 runs: 64 to 84 s each on 16 vCPUs (AMD EPYC, Intel Xeon).", "HSE06 relaxation in VASP (65 atoms): 897 s on 16 vCPUs (Intel Xeon).", "HSE06 single point, with the orbitals' phases, in VASP (65 atoms): 523 s on 16 vCPUs (AMD EPYC).", "HSE06 force constants in VASP, 4 runs (65 atoms): 1,980 to 3,552 s each on 16 vCPUs (AMD EPYC, Intel Xeon).", "PBEsol relaxation in VASP (65 atoms): 229 s on 16 vCPUs (Intel Xeon).", "PBEsol force constants in VASP (65 atoms): 1,189 s on 16 vCPUs (Intel Xeon)."]}